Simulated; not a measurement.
{"formula": "Tl2PmTbSe4", "space_group": "P2/m", "property": "Bader charges", "method": {"name": "r²SCAN+rVV10, with Bader's analysis of the density", "program": "our DFT code", "known_error": "In our tests on ten compounds of lanthanides with 4f in the core, our DFT code's charge on the lanthanide was 0.03 to 0.08 e higher than VASP's, and no other element's differed by more."}, "notes": ["A Bader charge is not an oxidation state: in a salt it's usually smaller, and in an alloy it also counts how the atoms share the space.", "Our own script averages the atoms' charges, and gives any maximum of the density on a bond between two like atoms of a non-metal or metalloid to those atoms.", "The values leave out spin–orbit coupling.", "The remaining notes are on the crystal's structure and ground state.", "Pm and Tb are calculated as trivalent, with their 4f electrons held in the core, so those moments and levels are left out. Their PAW files are pslibrary's, regenerated with an added f projector that was set by agreement with VASP.", "The gap in r²SCAN+rVV10 is typically 20 to 30% too narrow, by our tests.", "The ground state's values with spin–orbit coupling are our DFT code's without it, plus the changes that VASP finds in r²SCAN, since our DFT code can't add it with our PAW files that hold 4f electrons in the core."], "values": {"mean_charges_e": {"Tl": 0.57, "Pm": 1.85, "Tb": 1.87, "Se": -1.22}, "mean_basin_volumes_Å3": {"Tl": 30.7, "Pm": 19.2, "Tb": 17.2, "Se": 34.1}}, "structure": {"cell": {"a": 7.27, "b": 4.196, "c": 8.055, "beta": 107.49}, "sites": [["Tl", "1a", 0, 0, 0], ["Tl", "1e", 0.5, 0.5, 0], ["Pm", "1f", 0, 0.5, 0.5], ["Tb", "1g", 0.5, 0, 0.5], ["Se", "2m", 0.2421, 0, 0.7107], ["Se", "2n", 0.2691, 0.5, 0.2918]], "relaxed_in": "r²SCAN+rVV10", "starting_structure": "a calculated one from the Alexandria database"}, "ground_state": {"method": "r²SCAN+rVV10", "program": "our DFT code", "energy_above_hull_meV_per_atom": 2, "magnetic_order_without_4f_moments": "none"}, "run_times": {"this_property": ["Our DFT code, r²SCAN+rVV10 single point with Bader charges (8 atoms, 168 k-points): 42 s on 4 vCPUs (Intel Xeon)."]}}